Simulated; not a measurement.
{"formula": "Ge5Te4Se", "space_group": "C2/m", "property": "Seebeck coefficient against doping and temperature", "of": {"carriers": "holes"}, "method": {"name": "Boltzmann equation at a constant relaxation time, on r²SCAN's bands with spin–orbit coupling and without rVV10", "program": "The DFT code and BoltzTraP2 26.3.1", "known_error": "In our tests on six undoped semimetals at 300 K, it had the wrong sign in four, and missed the measured coefficients by 9 to 177 μV/K. In later tests with the DFT code on ScAs and WSi₂, whose bands overlap by over 1 eV, it had the right signs, and missed their small coefficients by up to 7 μV/K. In our tests on 18 doped crystals with gaps under 1 eV in r²SCAN, it missed 76 measured coefficients by 24 μV/K in the median, and nine in ten by under 100. Our checks add no k-points between the lines that a note describes, so a value can occasionally be off by several times what they show, above all where many bands cross near an edge, as in a supercell."}, "notes": ["The undoped values hang on the gap, and the coefficient above all on the assumption that electrons and holes have the same relaxation time.", "Each mass is that of one parabolic band with as many holes and the same conductivity or Seebeck coefficient. Those are of the holes alone, and count the undoped crystal's own among them.", "The values without an axis are for grains of all orientations side by side. In so low a symmetry the axes are the conductivity's principal ones, which are found anew at each doping and temperature.", "While one sign of carrier conducts, the coefficient depends on how the relaxation time changes with energy, and not on its length. The second set of values has scattering in proportion to the density of states, which in doped crystals missed measurements by more, nearly always falling short, and sometimes had the wrong sign.", "The highest power factor is sought among the dopings of 10¹⁷ to 10²¹ per cm³ that give the coefficient the carriers' own sign, and leave the Fermi level within 0.5 eV of the gap.", "Doping only moves the Fermi level in the static crystal's bands, which is crude at 10²¹ per cm³. Phonon drag and polarons are left out, and whether the crystal can be so doped or so heated isn't calculated.", "The remaining notes are on the crystal's structure and ground state.", "With spin–orbit coupling a gap in r²SCAN+rVV10 is usually too narrow, so it needn't be nearer the real one than the gap without."], "caution": "Some of these results are doubtful; see the notes after them.", "values": {"net_doping_per_cm3": [1e+18, 1e+19, 1e+20, 1e+21], "seebeck_coefficient_microvolt_per_K": {"300 K": [null, null, 85, 34], "600 K": [82, null, 157, 69], "900 K": [44, 76, 183, 99]}, "seebeck_coefficient_with_scattering_by_density_of_states_microvolt_per_K": {"300 K": [null, -1, -29, null], "600 K": [null, null, null, null], "900 K": [null, null, null, null]}, "seebeck_coefficient_by_axis_microvolt_per_K": {"best conducting": {"300 K": [null, null, 72, 36], "600 K": [106, 168, 139, 72], "900 K": [61, 88, 169, 103]}, "second": {"300 K": [null, null, null, null], "600 K": [null, null, null, null], "900 K": [null, null, 194, null]}, "third": {"300 K": [null, null, null, null], "600 K": [null, null, null, null], "900 K": [null, null, 191, null]}}, "conductivity_over_relaxation_time_1e18_per_ohm_m_s": {"300 K": [null, null, 33, null], "600 K": [null, 6.6, 30, null], "900 K": [14, 14, 28, null]}, "conductivity_over_relaxation_time_by_axis_1e18_per_ohm_m_s": {"best conducting": {"300 K": [null, null, 45, 190], "600 K": [5.9, 8.5, 38, 180], "900 K": [16, 17, 33, 160]}, "second": {"300 K": [null, 5.8, 30, null], "600 K": [4.2, null, 28, null], "900 K": [13, 13, 26, null]}, "third": {"300 K": [null, null, 25, null], "600 K": [null, null, 24, null], "900 K": [null, null, 24, null]}}, "undoped_seebeck_coefficient_microvolt_per_K": {"300 K": null, "600 K": 67, "900 K": 41}, "undoped_seebeck_coefficient_with_scattering_by_density_of_states_microvolt_per_K": {"300 K": null, "600 K": null, "900 K": null}, "undoped_seebeck_coefficient_by_axis_microvolt_per_K": {"best conducting": {"300 K": null, "600 K": 94, "900 K": 58}, "second": {"300 K": null, "600 K": null, "900 K": null}, "third": {"300 K": null, "600 K": null, "900 K": null}}, "undoped_conductivity_over_relaxation_time_1e18_per_ohm_m_s": {"300 K": null, "600 K": null, "900 K": 14}, "undoped_conductivity_over_relaxation_time_by_axis_1e18_per_ohm_m_s": {"best conducting": {"300 K": 0.94, "600 K": 5.7, "900 K": 16}, "second": {"300 K": null, "600 K": 4.1, "900 K": 13}, "third": {"300 K": null, "600 K": null, "900 K": null}}, "undoped_carriers_of_each_sign_per_cm3": {"300 K": 5.2e+17, "600 K": 6.6e+18, "900 K": 3.1e+19}, "fermi_level_below_the_valence_band_top_eV": {"300 K": [0.05, 0.14, 0.28, 0.48], "600 K": [0.06, 0.1, 0.24, 0.46], "900 K": [0.07, 0.09, 0.18, 0.44]}, "conductivity_mass_in_electron_masses": {"300 K": [null, null, 0.084, null], "600 K": [null, 0.061, 0.094, null], "900 K": [0.097, 0.098, 0.11, null]}, "seebeck_mass_in_electron_masses": {"300 K": [null, null, 0.64, 1.1], "600 K": [null, null, 0.71, 1.2], "900 K": [0.64, 0.65, 0.82, 1.2]}, "highest_power_factor_over_relaxation_time_1e10_W_per_m_K2_s": {"300 K": null, "600 K": null, "900 K": null}, "doping_at_that_power_factor_per_cm3": {"300 K": null, "600 K": null, "900 K": null}, "seebeck_coefficient_at_that_power_factor_microvolt_per_K": {"300 K": null, "600 K": null, "900 K": null}, "with_a_coefficient_of_at_least_100_microvolt_per_K": {"highest_power_factor_over_relaxation_time_1e10_W_per_m_K2_s": {"300 K": null}, "doping_at_that_power_factor_per_cm3": {"300 K": null}, "seebeck_coefficient_at_that_power_factor_microvolt_per_K": {"300 K": null}}, "gap_of_these_bands_eV": 0.01}, "structure": {"cell": {"a": 13.752, "b": 4.152, "c": 10.154, "beta": 119.47}, "sites": [["Ge", "2a", 0, 0, 0], ["Ge", "4i", 0.1961, 0, 0.7915], ["Ge", "4i", 0.4053, 0, 0.5943], ["Te", "4i", 0.1962, 0, 0.3038], ["Te", "4i", 0.3963, 0, 0.0964], ["Se", "2c", 0, 0, 0.5]], "relaxed_in": "r²SCAN+rVV10", "starting_structure": "a calculated one from the Alexandria database"}, "ground_state": {"method": "r²SCAN+rVV10", "program": "dft", "energy_above_hull_meV_per_atom": 61, "magnetic_order": "none"}, "notes_on_the_results": {"notes": ["The undoped crystal's own electrons and holes change the coefficient by 10 μV/K or more up to 10¹⁸ per cm³ at 300 K, up to 10¹⁹ at 600 K and up to 10²⁰ at 900 K, and the second set's often at heavier doping and lower temperature too. Those values hang on the gap, and on giving electrons and holes the same relaxation time. r²SCAN usually makes a gap too narrow. HSE06 gives these bands a gap of 0.27 eV.", "The bands have a gap of 0.01 eV, against a gap of 0.13 eV without spin–orbit coupling. A narrow gap or an overlap can change much with the method, and these results with it.", "Within 0.3 eV of their top, the valence bands have maxima at the zone-boundary point k = (1, 0, −0.5) (one valley), at the zone-boundary point k = (0, 0, 0.5) (one valley, 0.02 eV lower), at the zone-boundary point k = (0.5, 0.5, −0.5) (2 valleys, 0.04 eV lower), at a point near k = (0.95, 0.18, −0.01) (2 valleys, 0.26 eV lower) and further off at other points. Here k is in the reciprocal axes of the conventional cell. Valleys with a barrier of under 15 meV between them count as one. Where two bands cross, the interpolation can make the crossing look like a valley.", "The sums count the calculated bands' states within 1.2 eV of the band edges, with BoltzTraP2's limit on the Fermi function's argument (fd._FD_XMAX) set to 60. For the second set, our script finds the mean squared velocity at each energy in bins of 0.005 meV, on up to eight randomly shifted k-meshes.", "BoltzTraP2 interpolated the bands from 3,134 k-points that symmetry leaves distinct, and misses further points near the edges by about 7 meV. The crystal's lattice planes lie up to 8.8 Å apart, so each k-point near a band edge was put on a line of 12 across the zone, at right angles to those planes. As a check, the sums were repeated with lines of half as many, and with a Fourier series that is smoother from one line to the next, and on a coarser mesh of the interpolated bands, each time with other random shifts. That changes the given tables of Seebeck coefficients and conductivities by 5% or less, with a coefficient's size taken as at least 86 μV/K and at most 500. Any that it changes by over 5%, or doesn't give, is null, as is an axis's coefficient wherever its conductivity is. So is any mass or power factor that rests on one, or itself changes by over 10%, or whose best doping isn't settled.", "The remaining notes are on the crystal's structure and ground state.", "In r²SCAN+rVV10, a gap as narrow as this crystal's is often half the real one, or less."]}, "run_times": {"this_property": ["r²SCAN single point, 2 runs (10 atoms): 10 s (48 k-points) and 17 s (144 k-points) on 4 vCPUs (AMD EPYC).", "r²SCAN single point with band energies (10 atoms, 108 k-points, bands at 157 k-points): 16 s on 16 vCPUs (AMD EPYC).", "r²SCAN single point with band energies, 2 runs (10 atoms, 108 k-points): 16 s (bands at 15 k-points) and 22 s (bands at 47 k-points) on 4 vCPUs (AMD EPYC).", "r²SCAN+SOC single point with band energies, 6 runs (10 atoms, 108 k-points): from 32 s to 82 s (both of those: bands at 131 k-points) on 16 vCPUs, summing to 5.2 min.", "r²SCAN+SOC single point with band energies, 10 runs (10 atoms, 108 k-points): from 80 s to 3.1 min (both of those: bands at 238 k-points) on 16 vCPUs (Intel Xeon), summing to 23 min.", "BoltzTraP2, band interpolation and Boltzmann transport, 3 runs (10 atoms, 10 bands): from 2.1 min (2,317 irreducible k-points) to 3.7 min (3,134 irreducible k-points) on 16 vCPUs, summing to 8.4 min.", "BoltzTraP2, band interpolation and Boltzmann transport (10 atoms, 10 bands, 3,134 irreducible k-points): 80 s on 4 vCPUs (AMD EPYC).", "BoltzTraP2, band interpolation and search for valleys (10 atoms, 10 bands, 759 irreducible k-points): 21 s on 4 vCPUs (AMD EPYC).", "Together these used 10 vCPU-hours."]}}